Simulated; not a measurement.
{"formula": "AcTaON2", "space_group": "P1", "property": "relaxed structure and formation energy", "method": {"name": "r²SCAN", "program": "dft", "known_error": "On compounds other than oxides and halides in our tests, it missed measured formation enthalpies by 0.06 eV per atom and volumes by 1.6% on average."}, "notes": ["A learned potential took the relaxation's first steps, and DFT finished it. No distortion of lower symmetry was looked for, except any that an order of spins or orbitals brings, so the crystal may be unstable against one.", "The values with spin–orbit coupling rest on a further run, with no atom moved. All the others leave it out.", "The hull is built from a list of measured and predicted phases of these elements, in the same method. Most of those were relaxed by a learned potential and then loosely by DFT, which in a few left the potential's cell as it was.", "In our tests the cohesive energies of 22 transition metals missed by 0.4 eV per atom on average, and a compound carries its elements' errors in proportion.", "A label such as Ac1 counts that element's sites, in the structure's order.", "The formation energy is relative to fcc Ac, bcc Ta, O₂ molecules and N₂ molecules.", "Actinium has no stable isotope, so this crystal is radioactive.", "The gap in r²SCAN is typically 20 to 30% too narrow, by our tests."], "caution": "Some of these results are doubtful; see the notes after them.", "values": {"formation_energy_eV_per_atom": -2.237, "energy_above_hull_meV_per_atom": 0, "cohesive_energy_eV_per_atom": 7.02, "band_gap_eV": 1.46, "gap_is_direct": false, "least_direct_gap_eV": 1.67, "density_g_per_cm3": 10.79, "volume_Å3_per_atom": 13.91, "magnetic_order": "none", "formation_energy_with_spin_orbit_eV_per_atom": -2.23, "band_gap_with_spin_orbit_eV": 1.42, "least_direct_gap_with_spin_orbit_eV": 1.62, "dimensions_of_bonding": 3, "is_polar": true, "nearest_neighbours_Å": {"Ta–N": 1.89, "Ta–O": 2.08, "Ac–O": 2.55, "Ac–N": 2.63}, "neighbours": {"Ac1": "4 O (2 at 2.59, 1 at 2.71 and 1 at 3.09 Å) and 7 N at 2.78 to 3.13 Å [1 more O at 3.27 Å]", "Ac2": "5 O (2 at 2.66 to 2.67 and 3 at 3.03 to 3.19 Å) and 7 N at 2.67 to 3.15 Å [AcO₅N₇ cuboctahedron]", "Ac3": "2 O at 2.55 and 3.24 Å and 9 N at 2.73 to 3.05 Å [1 more O at 3.34 Å]", "Ac4": "9 N at 2.63 to 3.19 Å and 3 O (1 at 2.66, 1 at 2.79 and 1 at 3.28 Å) [AcN₉O₃ cuboctahedron]", "Ta1": "5 N at 1.95 to 2.23 Å and 1 O at 2.23 Å [TaN₅O octahedron, uneven bonds, angles 81 to 98°]", "Ta2 and Ta4": "4 N at 1.89 to 2.16 Å and 2 O at 2.08 to 2.31 Å [TaN₄O₂ octahedron, uneven bonds, angles 83 to 97°]", "Ta3": "3 N (1 at 1.94, 1 at 1.97 and 1 at 2.02 Å) and 3 O (1 at 2.08, 1 at 2.15 and 1 at 2.24 Å) [TaN₃O₃ octahedron, angles 82 to 97°]", "O1, O2 and O3": "2 Ta at 2.08 to 2.31 Å (150 to 166° apart) and 4 Ac (2 at 2.55 to 2.71 and 2 at 3.09 to 3.34 Å)", "O4": "2 Ta at 2.08 and 2.24 Å (162° apart) and 3 Ac (1 at 2.59, 1 at 2.79 and 1 at 3.03 Å)", "N1, N2, N3, N6 and N8": "2 Ta at 1.94 to 2.10 Å (164 to 176° apart) and 4 Ac at 2.67 to 3.19 Å", "N4 and N5": "2 Ta (1 at 1.89 to 1.92 and 1 at 2.16 to 2.23 Å) (165 to 174° apart) and 4 Ac at 2.70 to 3.14 Å", "N7": "2 Ta at 1.97 and 2.16 Å (161° apart) and 4 Ac (2 at 2.63 to 2.73 and 2 at 3.13 to 3.19 Å)"}, "shortest_distances_of_other_pairs_Å": {"Ac–Ta": 3.42, "Ta–Ta": 3.95}, "lowest_mixture_of_other_formulas": [{"formula": "Ac3Ta2O2N5", "space_group": "I4/mmm", "share_of_atoms": 0.64, "formation_energy_eV_per_atom": -2.124, "structure_is_from": "Alexandria"}, {"formula": "Ta3N5", "space_group": "Cmcm", "share_of_atoms": 0.213, "formation_energy_eV_per_atom": -1.274, "structure_is_from": "the Materials Project"}, {"formula": "Ac3TaO7", "space_group": "Cmcm", "share_of_atoms": 0.147, "formation_energy_eV_per_atom": -3.598, "structure_is_by_analogy": true}], "energy_above_that_mixture_meV_per_atom": -78}, "structure": {"cell": {"a": 5.796, "b": 5.804, "c": 10.041, "alpha": 73.76, "beta": 73.62, "gamma": 60.56}, "sites": [["Ac", "1a", 0, 0, 0], ["Ac", "1a", 0.2477, 0.2518, 0.2499], ["Ac", "1a", 0.4925, 0.5001, 0.5012], ["Ac", "1a", 0.7348, 0.7544, 0.7553], ["Ta", "1a", 0.1102, 0.1408, 0.6282], ["Ta", "1a", 0.3571, 0.3914, 0.8633], ["Ta", "1a", 0.6468, 0.608, 0.1316], ["Ta", "1a", 0.8526, 0.8738, 0.3801], ["O", "1a", 0.0821, 0.9533, 0.4709], ["O", "1a", 0.2403, 0.7266, 0.215], ["O", "1a", 0.4861, 0.9749, 0.9865], ["O", "1a", 0.5595, 0.4432, 0.9853], ["N", "1a", 0.0132, 0.5097, 0.0093], ["N", "1a", 0.0175, 0.4795, 0.4812], ["N", "1a", 0.203, 0.267, 0.7565], ["N", "1a", 0.2624, 0.7391, 0.7469], ["N", "1a", 0.5331, 0.9967, 0.5141], ["N", "1a", 0.6996, 0.782, 0.2519], ["N", "1a", 0.7414, 0.2156, 0.729], ["N", "1a", 0.7576, 0.2523, 0.2521]], "relaxed_in": "r²SCAN", "before_relaxation": {"source": "a guess, made by putting other elements into another crystal's structure, and relaxing or resizing it with learned potentials", "space_group": "P1", "cell": {"a": 5.792, "b": 5.794, "c": 10.013, "alpha": 73.61, "beta": 73.56, "gamma": 60.51}, "sites": [["Ac", "1a", 0, 0, 0], ["Ac", "1a", 0.245, 0.2563, 0.2487], ["Ac", "1a", 0.4912, 0.5015, 0.5], ["Ac", "1a", 0.7383, 0.7505, 0.7541], ["Ta", "1a", 0.1134, 0.1391, 0.6265], ["Ta", "1a", 0.3629, 0.3875, 0.861], ["Ta", "1a", 0.6462, 0.6075, 0.1286], ["Ta", "1a", 0.8488, 0.8756, 0.3776], ["O", "1a", 0.0704, 0.9563, 0.4776], ["O", "1a", 0.2324, 0.7348, 0.2213], ["O", "1a", 0.4748, 0.9752, 0.9871], ["O", "1a", 0.5407, 0.4414, 0.9975], ["N", "1a", 0.0014, 0.5086, 0.0054], ["N", "1a", 0.0097, 0.483, 0.484], ["N", "1a", 0.216, 0.2701, 0.7496], ["N", "1a", 0.2648, 0.7416, 0.7508], ["N", "1a", 0.524, 0.9969, 0.5105], ["N", "1a", 0.7032, 0.7845, 0.2485], ["N", "1a", 0.7447, 0.2209, 0.7375], ["N", "1a", 0.7518, 0.2582, 0.255]]}}, "notes_on_the_results": {"notes": ["Through its 2 to 5 O and 7 to 9 N, each Ac shares faces with 6 Ac and 6 to 8 Ta, edges with 0 to 2 Ta, and corners with 10 to 12 Ac. Through its 1 O and 5 N, Ta1 shares faces with 7 Ac, an edge with 1 Ac, and corners with 6 Ta (Ta–N/O–Ta 150 to 174°). Through their 2 O and 4 N, Ta2 and Ta4 each share faces with 7 Ac, an edge with 1 Ac, and corners with 6 Ta (Ta–N/O–Ta 150 to 176°). Through its 3 O and 3 N, Ta3 shares faces with 7 Ac, an edge with 1 Ac, and corners with 6 Ta (Ta–N/O–Ta 156 to 176°).", "Learned potentials relaxed some other structures of this formula and put them higher, and DFT didn't calculate them, so one may still be lower.", "No moments survive from a start with parallel spins.", "The band gap is indirect, from the zone-boundary point k = (0.5, 0.5, 0) to Γ. The least direct gap lies at Γ. Here k is in the reciprocal axes of the conventional cell."]}, "run_times": {"relaxation_and_ground_state": ["The learned potential PET-MAD, first guess at the structure, which DFT may not use (20 atoms): 9 s on 4 vCPUs (Intel Xeon).", "r²SCAN single point, 2 runs (20 atoms): 17 s (32 k-points, spin-polarised) and 40 s (168 k-points) on 16 vCPUs.", "r²SCAN single point (20 atoms, 24 k-points): 25 s on 4 vCPUs (Intel Xeon).", "r²SCAN relaxation (20 atoms, 32 k-points, 10 steps): 3.8 min on 16 vCPUs (Intel Xeon).", "r²SCAN single point with band energies, 2 runs (20 atoms, 32 k-points): 10 s (bands at 44 k-points) and 25 s (bands at 145 k-points) on 16 vCPUs (AMD EPYC).", "r²SCAN+SOC single point with band energies (20 atoms, 24 k-points, bands at 13 k-points): 97 s on 16 vCPUs (Intel Xeon).", "Together these used 1.9 vCPU-hours."]}}